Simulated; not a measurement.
{"formula": "In2HfF6", "space_group": "P-3m1", "property": "relaxed structure and formation energy", "method": {"name": "r²SCAN+rVV10", "program": "dft", "known_error": "On layered crystals in our tests, it missed measured formation enthalpies by 0.08 eV per atom and volumes by 1.9% on average; but in 131 F-rich crystals, r²SCAN+rVV10, mostly without a U, made every volume smaller than the measured one, by 6% on average. Its competing phases and elements may have used any of our builds. Put on one zero, their energies agreed within 0.13 meV per atom in nine of ten, but about one magnetic run in fifty ended in another state."}, "notes": ["DFT took every step of the relaxation. No distortion of lower symmetry was looked for, except any that an order of spins or orbitals brings, so the crystal may be unstable against one.", "The values with spin–orbit coupling rest on a further run, with no atom moved. All the others leave it out.", "The hull is built from a list of measured and predicted phases of these elements, in the same method. Most of those were relaxed by a learned potential and then loosely by DFT, which in a few left the potential's cell as it was.", "In our tests the cohesive energies of 22 transition metals missed by 0.4 eV per atom on average, and a compound carries its elements' errors in proportion.", "The formation energy is relative to fcc In, hcp Hf and F₂ molecules.", "The gap of a halide in r²SCAN+rVV10 is typically 25 to 35% too narrow, by our tests."], "caution": "Some of these results are doubtful; see the notes after them.", "values": {"formation_energy_eV_per_atom": -3.063, "energy_above_hull_meV_per_atom": 69, "cohesive_energy_eV_per_atom": 4.99, "band_gap_eV": 3.4, "gap_is_direct": false, "least_direct_gap_eV": 3.88, "density_g_per_cm3": 5.57, "volume_Å3_per_atom": 17.31, "magnetic_order": "none", "formation_energy_with_spin_orbit_eV_per_atom": -3.058, "band_gap_with_spin_orbit_eV": 3.38, "least_direct_gap_with_spin_orbit_eV": 3.86, "dimensions_of_bonding": 2, "is_polar": false, "nearest_neighbours_Å": {"Hf–F": 2.01, "In–F": 2.49}, "neighbours": {"In": "3 F at 2.49 Å [InF₃ trigonal pyramid]", "Hf": "6 F at 2.01 Å [HfF₆ octahedron]", "F": "1 Hf at 2.01 Å and 1 In at 2.49 Å (Hf–F–In 173°)"}, "shortest_distances_of_other_pairs_Å": {"In–In": 3.59}, "lowest_mixture_of_other_formulas": [{"formula": "InHf3F15", "space_group": "R-3c", "share_of_atoms": 0.704, "formation_energy_eV_per_atom": -3.855, "structure_is_by_analogy": true}, {"formula": "InF2", "space_group": "C2/c", "share_of_atoms": 0.167, "formation_energy_eV_per_atom": -2.52, "structure_is_from": "Alexandria"}, {"formula": "In", "share_of_atoms": 0.13}], "energy_above_that_mixture_meV_per_atom": 69, "lower_form_from_a_second_start": {"space_group": "P-3m1", "cell": {"a": 5.723, "c": 6.368}, "sites": [["In", "2d", "1/3", "2/3", 0.4285], ["Hf", "1a", 0, 0, 0], ["F", "6i", 0.1637, 0.8363, 0.1833]]}}, "structure": {"cell": {"a": 6.083, "c": 4.861}, "sites": [["In", "2d", "1/3", "2/3", 0.5746], ["Hf", "1a", 0, 0, 0], ["F", "6i", 0.1567, 0.8433, 0.234]], "relaxed_in": "r²SCAN+rVV10", "before_relaxation": {"source": "a calculated one from the Alexandria database", "space_group": "P-3m1", "cell": {"a": 6.268, "c": 5.326}, "sites": [["In", "2d", "1/3", "2/3", 0.4985], ["Hf", "1a", 0, 0, 0], ["F", "6i", 0.1523, 0.8477, 0.2157]]}}, "notes_on_the_results": {"notes": ["In a separate calculation of its elastic constants at 0 K, a strain lowered the structure's energy, so it came out mechanically unstable. These values are for it undistorted.", "Through its 3 F, In shares corners with 3 Hf. Through its 6 F, Hf shares corners with 6 In.", "The strongest bonds, judged by their lengths, form layers, and the shortest contact between those is F–F at 3.07 Å.", "Started from a learned potential's guess instead, DFT relaxes the crystal into another form, with space group P-3m1 and 20.07 Å³ per atom, which is 3 meV per atom lower.", "Neighbours in that form: In has 3 F at 2.29 Å [InF₃ trigonal pyramid]. Hf has 6 F at 2.00 Å [HfF₆ octahedron]. F has 1 Hf at 2.00 Å and 1 In at 2.29 Å (Hf–F–In 173°). The shortest In–In distance is 3.43 Å.", "In that form the strongest bonds, judged by their lengths, form layers, and the shortest contact between those is In–In at 3.43 Å.", "The other values and the later notes are of the crystal, and not of that form.", "Another structure of this formula, one from Alexandria in space group C2/m, lies 6 meV per atom below the crystal. That structure has a formation energy of −3.070 eV per atom and 18.1 Å³ per atom, and is listed with 9 atoms in its primitive cell. On its own mesh of k-points, that structure's gap is 2.7 eV in r²SCAN+rVV10.", "No moments survive from a start with parallel spins.", "The band gap is indirect, from Γ to K. The least direct gap lies at a point near k = (0.31, 0.31, 0). Here k is in the reciprocal axes of the conventional cell."]}, "run_times": {"relaxation_and_ground_state": ["The learned potential PET-MAD, first guess at the structure, which DFT may not use (9 atoms): 10 s on 4 vCPUs (Intel Xeon).", "r²SCAN+rVV10 single point, 3 runs (9 atoms): from 6 s (48 k-points) to 9 s (80 k-points, spin-polarised) on 4 vCPUs (AMD EPYC), summing to 23 s.", "r²SCAN+rVV10 relaxation, 5 runs (9 atoms): from 6 s (80 k-points, 2 steps) to 16 s (80 k-points, 12 steps) on 4 vCPUs (AMD EPYC), summing to 47 s.", "r²SCAN+rVV10 relaxation, 2 runs (9 atoms, 2 steps): 5 s (252 k-points) and 6 s (288 k-points) on 16 vCPUs (AMD EPYC).", "r²SCAN+rVV10 single point with band energies, 3 runs (9 atoms, 80 k-points): from 6 s (bands at 8 k-points) to 10 s (bands at 69 k-points) on 4 vCPUs (AMD EPYC), summing to 22 s.", "r²SCAN+rVV10+SOC single point with band energies (9 atoms, 48 k-points, bands at 12 k-points): 6 s on 16 vCPUs (AMD EPYC).", "Together these used 11 vCPU-minutes."]}}